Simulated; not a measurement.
{"formula": "Fr4Pa3O10", "space_group": "I4/mmm", "property": "electric field gradients and quadrupole couplings", "method": {"name": "r²SCAN", "program": "dft", "known_error": "In our tests on 74 crystals, 83 quadrupole couplings of various elements lay typically 10% from the measured ones, and within 25% four times in five, though small ones can be far off."}, "notes": ["The gradients are for atoms at rest. Vzz is the tensor's principal value of largest size. A coupling is the size of eQVzz/h, for the isotope's tabulated quadrupole moment Q (Stone, IAEA, INDC(NDS)-0833, 2021). A site's number counts its element's sites in the structure's order.", "Spin–orbit coupling is left out, which can move the gradients at and beside Pa. In our tests it moved some heavy elements' by next to nothing, and Bi's in Bi₂Se₃ by over half.", "We haven't compared a gradient at Fr1 and Fr2 with measurement, so the known error doesn't cover it.", "The remaining notes are on the crystal's structure and ground state.", "Nearly all the compounds of Fr from which the hull is built are copies of like elements' compounds, so a missing competing phase is likelier than usual.", "Few compounds of Pa have been made, so a missing competing phase is likelier than usual."], "caution": "Some of these results are doubtful; see the notes after them.", "values": {"sites": {"Fr1": {"Vzz_1e21_V_per_m2": 5.16, "asymmetry": 0.0}, "Fr2": {"Vzz_1e21_V_per_m2": 2.6, "asymmetry": 0.0}, "Pa1": {"Vzz_1e21_V_per_m2": null}, "Pa2": {"Vzz_1e21_V_per_m2": null}, "O1": {"Vzz_1e21_V_per_m2": 1.26, "asymmetry": 0.49, "Vzz_axis": "at right angles to c (towards a neighbouring Pa)", "isotope": "17O", "quadrupole_coupling_size_MHz": 0.783, "highest_NQR_line_MHz": 0.225}, "O2": {"Vzz_1e21_V_per_m2": 3.45, "asymmetry": 0.0, "Vzz_axis": "along c (towards a neighbouring Pa)", "isotope": "17O", "quadrupole_coupling_size_MHz": 2.13, "highest_NQR_line_MHz": 0.64}, "O3": {"Vzz_1e21_V_per_m2": 1.53, "asymmetry": 0.0, "Vzz_axis": "along c (towards a neighbouring Pa)", "isotope": "17O", "quadrupole_coupling_size_MHz": 0.948, "highest_NQR_line_MHz": 0.284}, "O4": {"Vzz_1e21_V_per_m2": 1.06, "asymmetry": 0.89, "Vzz_axis": "at right angles to c (towards a neighbouring Pa)", "isotope": "17O", "quadrupole_coupling_size_MHz": 0.658, "highest_NQR_line_MHz": 0.177}}}, "structure": {"cell": {"a": 4.466, "c": 33.426}, "sites": [["Fr", "4e", 0, 0, 0.2923], ["Fr", "4e", 0, 0, 0.4325], ["Pa", "2a", 0, 0, 0], ["Pa", "4e", 0, 0, 0.1338], ["O", "4c", 0, 0.5, 0], ["O", "4e", 0, 0, 0.065], ["O", "4e", 0, 0, 0.1932], ["O", "8g", 0, 0.5, 0.1343]], "relaxed_in": "r²SCAN", "starting_structure": "a guess, made by putting other elements into another crystal's structure, with its cell estimated from like compounds, by learned potentials and a fit to DFT's volumes"}, "ground_state": {"method": "r²SCAN", "program": "dft", "energy_above_hull_meV_per_atom": 6, "magnetic_order": "none"}, "notes_on_the_results": {"notes": ["In 10²¹ V/m², Vzz comes out as +9.41 (asymmetry 0.00) at Pa1 and +24.3 (asymmetry 0.00) at Pa2. That isn't given as a value, since the f shell may be partly filled, and this calculation can't be relied on for which of its orbitals are filled.", "At O4, a coarser mesh of k-points changes the gradient by 5%.", "By Löwdin's projections, O1's p orbital along the axis of Vzz holds 1.55 electrons, and the two across it 1.65 each on average; O2's p orbital along the axis of Vzz holds 1.51 electrons, and the two across it 1.67 each on average; O3's p orbital along the axis of Vzz holds 1.57 electrons, and the two across it 1.64 each on average. These counts move charge from anions to cations, so they compare only between sites with like neighbours, and to about 0.03 electron. In our tests an imbalance of under 0.2 electron followed the gradient poorly.", "At Fr1 and Fr2, a coarser mesh of k-points may change the gradient by up to a quarter, or by 0.04 × 10²¹ V/m² where it is small.", "Where the asymmetry is near 1, Vzz's sign and axis say little.", "The remaining notes are on the crystal's structure and ground state.", "r²SCAN puts the filled 5f levels of protactinium too high and the empty ones too low, which can close a gap. Such salts are usually insulators, so the real crystal may well have a gap.", "Spin–orbit coupling takes the ground state's density of states at the Fermi level from 0.37 to 0.23 per eV per atom."]}, "run_times": {"this_property": ["r²SCAN single point with electric field gradients (17 atoms, 675 k-points): 60 s on 16 vCPUs (Intel Xeon).", "r²SCAN single point with electric field gradients (17 atoms, 256 k-points): 2.8 min on 4 vCPUs (Intel Xeon).", "r²SCAN single point (17 atoms, 256 k-points): 2.1 min on 4 vCPUs (Intel Xeon).", "Together these used 36 vCPU-minutes."]}}